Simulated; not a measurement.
{"formula": "Cu2GaAlTe4", "space_group": "I-4", "property": "effective masses", "method": {"name": "r²SCAN+rVV10 without spin–orbit coupling or phonons, as the bare bands' conductivity masses, averaged over each edge's carriers at 300 K", "program": "The DFT code and BoltzTraP2 26.3.1", "known_error": "In our tests against HSE06 with spin–orbit coupling, r²SCAN's mean masses were 8% off for the electrons of 12 semiconductors and 13% off for the holes of nine, which were mostly too light."}, "notes": ["A carrier's mass is the harmonic mean over directions.", "The distance to the next band is the least at one k-point, among the states within 0.1 eV of the edge.", "Spin–orbit coupling on its heavy atoms can change the masses markedly.", "Coordinates of k are in the reciprocal axes of the conventional cell.", "The remaining notes are on the crystal's structure and ground state.", "r²SCAN+rVV10 puts Cu's and Ag's filled d levels too high, so such a compound's gap is typically 0.6 to 1.1 eV too narrow, and can close.", "With spin–orbit coupling a gap in r²SCAN+rVV10 is usually too narrow, so it needn't be nearer the real one than the gap without."], "structure": {"cell": {"a": 6.009, "c": 11.951}, "sites": [["Cu", "2a", 0, 0, 0], ["Cu", "2c", 0, 0.5, 0.25], ["Ga", "2b", 0, 0, 0.5], ["Al", "2d", 0, 0.5, 0.75], ["Te", "8g", 0.2395, 0.2497, 0.1253]], "relaxed_in": "r²SCAN+rVV10", "starting_structure": "a calculated one from the Open Quantum Materials Database"}, "values": {"electron_mass_mₑ": 0.26, "electron_masses_by_direction_mₑ": {"in the ab plane": 0.25, "along c": 0.26}, "electron_density_of_states_mass_mₑ": 0.41, "effective_density_of_conduction_states_at_300_K_per_cm3": 6.6e+18, "conduction_bottom_at": "zone-boundary point k = (0.5, 0.5, 0)", "distance_to_the_next_conduction_band_eV": 0.77, "hole_mass_mₑ": 0.5, "hole_masses_by_direction_mₑ": {"in the ab plane": 0.5, "along c": 0.48}, "hole_density_of_states_mass_mₑ": 0.79, "effective_density_of_valence_states_at_300_K_per_cm3": 1.7e+19, "valence_top_at": "Γ", "distance_to_the_next_valence_band_eV": 0.0}, "ground_state": {"method": "r²SCAN+rVV10", "program": "dft", "energy_above_hull_meV_per_atom": 1, "magnetic_order": "none"}, "run_times": {"this_property": ["r²SCAN+rVV10 single point with band energies (8 atoms, 4×4×4 k-mesh, bands at 39 k-points): 33 s on 4 vCPUs (AMD EPYC).", "r²SCAN+rVV10 single point with band energies, 5 runs (8 atoms, 4×4×4 k-mesh): from 21 s (bands at 320 k-points) to 42 s (bands at 261 k-points) on 16 vCPUs (AMD EPYC), summing to 2.8 min.", "BoltzTraP2, band interpolation and Boltzmann transport (8 atoms, 4 bands, 766 irreducible k-points): 25 s on 4 vCPUs (AMD EPYC).", "Together these used 48 vCPU-minutes."]}}